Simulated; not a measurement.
{"formula": "Ra4YIr3O12", "space_group": "R-3m", "property": "relaxed structure and formation energy", "method": {"name": "r²SCAN", "program": "Our DFT code, and our DFT code for spin–orbit coupling, in r²SCAN's locally collinear form", "known_error": "On oxides and halides in our tests, it missed measured formation enthalpies by 0.07 eV per atom and volumes by 1% on average."}, "notes": ["A learned potential took the relaxation's first steps, and DFT finished it. No distortion of lower symmetry was looked for, except any that an order of spins or orbitals brings, so the crystal may be unstable against one.", "The values with spin–orbit coupling rest on a further run, with no atom moved and the spins started along c. All the others leave it out. In our tests on six compounds, our DFT code and VASP differed by 0.01 eV per atom on average in the coupling's effect on the formation energy.", "The hull is built from a list of measured and predicted phases of these elements, in the same method. Most of those were relaxed by a learned potential and then loosely by DFT, which in a few left the potential's cell as it was.", "In our tests the cohesive energies of 22 transition metals missed by 0.4 eV per atom on average, and a compound carries its elements' errors in proportion.", "A label such as Ra1 counts that element's sites, in the structure's order.", "The formation energy is relative to bcc Ra, hcp Y (ferromagnetic in r²SCAN, unlike the real metal; the moments lower that metal by about 40 meV per Y atom), fcc Ir and O₂ molecules.", "Nearly all the compounds of Ra from which the hull is built are copies of like elements' compounds, so a missing competing phase is likelier than usual.", "Radium has no stable isotope, so this crystal is radioactive.", "Its two gaps alone don't show whether spin–orbit coupling has inverted the bands.", "Without a U, r²SCAN can turn an insulating oxide or halide with moments into a metal.", "The magnetic orders were compared without spin–orbit coupling, which is strong on Ir, and can change which is lowest.", "r²SCAN can give a metal moments that are too large, or that the real one lacks, and can choose the wrong order."], "caution": "Some of these results are doubtful; see the notes after them.", "values": {"formation_energy_eV_per_atom": -2.186, "energy_above_hull_meV_per_atom": 0, "cohesive_energy_eV_per_atom": 5.46, "band_gap_eV": 0.0, "states_at_fermi_level_per_eV_per_atom": 0.37, "unenhanced_sommerfeld_coefficient_mJ_per_K2_per_mol_of_atoms": 0.87, "density_g_per_cm3": 9.64, "volume_Å3_per_atom": 15.17, "magnetic_order": "antiferromagnetic", "kind_of_order_is_decided_in_this_method": true, "net_moment_μB_per_formula_unit": 0.0, "formation_energy_with_spin_orbit_eV_per_atom": -2.2, "band_gap_with_spin_orbit_eV": 0.05, "dimensions_of_bonding": 3, "is_polar": false, "nearest_neighbours_Å": {"Ir–O": 1.96, "Y–O": 2.22, "Ra–O": 2.95}, "neighbours": {"Ra1 and Ra2": "12 O at 2.95 to 3.11 Å", "Y": "6 O at 2.22 Å [YO₆ octahedron]", "Ir1": "6 O at 2.03 Å and 2 Ir at 2.54 Å [IrO₆ octahedron, angles 86 to 94°]", "Ir2": "6 O (3 at 1.96 and 3 at 2.05 Å) and 1 Ir at 2.54 Å [IrO₆ octahedron, angles 85 to 92°]", "O1": "2 Ir at 2.03 and 2.05 Å (77° apart) and 4 Ra (1 at 2.95, 2 at 2.99 and 1 at 3.01 Å)", "O2": "1 Ir at 1.96 Å, 1 Y at 2.22 Å and 4 Ra (2 at 2.99, 1 at 3.09 and 1 at 3.11 Å)"}, "shortest_distances_of_other_pairs_Å": {"Ra–Ir": 3.59, "Ra–Y": 3.71}, "lowest_mixture_of_other_formulas": [{"formula": "Ra3YIr2O9", "space_group": "P6_3/mmc", "share_of_atoms": 0.75, "formation_energy_eV_per_atom": -2.312, "structure_is_by_analogy": true}, {"formula": "RaIrO3", "space_group": "P6_3/mmc", "share_of_atoms": 0.25, "formation_energy_eV_per_atom": -1.775, "structure_is_by_analogy": true}], "energy_above_that_mixture_meV_per_atom": -8}, "structure": {"cell": {"a": 5.977, "c": 29.423}, "sites": [["Ra", "6c", 0, 0, 0.1286], ["Ra", "6c", 0, 0, 0.287], ["Y", "3a", 0, 0, 0], ["Ir", "3b", 0, 0, 0.5], ["Ir", "6c", 0, 0, 0.4137], ["O", "18h", 0.1538, 0.8462, 0.4574], ["O", "18h", 0.1568, 0.8432, 0.6237]], "relaxed_in": "r²SCAN", "before_relaxation": {"source": "a guess, made by putting other elements into another crystal's structure, with its cell estimated from like compounds, by learned potentials and a fit to DFT's volumes", "space_group": "C2/m", "cell": {"a": 10.373, "b": 5.971, "c": 10.555, "beta": 110.44}, "sites": [["Ra", "4i", 0.1288, 0, 0.3852], ["Ra", "4i", 0.2853, 0, 0.864], ["Y", "2a", 0, 0, 0], ["Ir", "2d", 0, 0.5, 0.5], ["Ir", "4i", 0.4194, 0, 0.2429], ["O", "4i", 0.2247, 0, 0.1204], ["O", "4i", 0.3815, 0, 0.6181], ["O", "8j", 0.0352, 0.2635, 0.8664], ["O", "8j", 0.1189, 0.2667, 0.6291]]}}, "notes_on_the_results": {"notes": ["The states at the Fermi level are averaged over about 0.1 eV. Its bands overlap so little that this average may be what gives it most of them, so they and the Sommerfeld coefficient are only rough.", "The crystal's relaxation began in space group C2/m with 20 atoms in the primitive cell, and ended within 0.03 Å of the higher symmetry of space group R-3m.", "Through its 12 O, Ra1 shares faces with 7 Ra, 1 Y and 6 Ir, and corners with 9 Ra and 3 Ir. Through its 12 O, Ra2 shares faces with 7 Ra, 3 Y and 4 Ir, and corners with 9 Ra and 3 Ir. Through its 6 O, Y shares faces with 8 Ra, and corners with 6 Ir. Through its 6 O, Ir1 shares faces with 6 Ra and 2 Ir, and corners with 6 Ra. Through its 6 O, Ir2 shares faces with 7 Ra and 1 Ir, and corners with 3 Ra and 3 Y.", "No other structure of this formula was found to lie lower.", "Any gap is under 0.05 eV, as the valence and conduction bands touch or nearly do.", "The run with the coupling has a gap of 0.05 eV, and the ground state has none without it, where one under 0.05 eV counts as none.", "With spin–orbit coupling, Ir's spin density can point many ways within each atom, and r²SCAN has no unique form for that. The run with it takes the locally collinear form, which follows the spin's direction at each point. The gap and Ir's spin can depend strongly on that choice, and on the code. The projected form, which is our DFT code's default and takes only the spin along one axis, tends to give narrower gaps, and the multicollinear form wider ones. None is known to be the most accurate. We haven't tested this form's energies or densities of states against another code."]}, "run_times": {"relaxation_and_ground_state": ["The learned potential PET-MAD, first guess at the structure, which DFT may not use (20 atoms): 13 s on 4 vCPUs (Intel Xeon).", "Our DFT code, r²SCAN single point (20 atoms, 32 k-points, spin-polarised): 2.1 min on 4 vCPUs (Intel Xeon).", "Our DFT code, r²SCAN single point, 14 runs (light settings): from 16 s (20 atoms, 98 k-points) to 5.0 min (80 atoms, 36 k-points, spin-polarised) on 16 vCPUs (Intel Xeon), summing to 20 min.", "Our DFT code, r²SCAN relaxation, 7 runs: from 3.1 min (20 atoms, 288 k-points, spin-polarised, 2 steps) to 13 min (20 atoms, 147 k-points, spin-polarised, 17 steps) on 16 vCPUs (Intel Xeon), summing to 52 min.", "Our DFT code, r²SCAN single point with band energies (40 atoms, 200 k-points, bands at 138 k-points, spin-polarised): 17 min on 16 vCPUs (Intel Xeon).", "Our DFT code, r²SCAN single point (40 atoms, 36 k-points, with the density of states on a finer mesh, spin-polarised): 3.8 min on 16 vCPUs (Intel Xeon).", "Our DFT code, r²SCAN+SOC single point (40 atoms, 36 k-points, with the density of states on a finer mesh): 15 min on 16 vCPUs (Intel Xeon).", "Our DFT code, r²SCAN+SOC single point with band energies (40 atoms, 36 k-points, bands at 13 k-points, with a search for the band edges over many further k-points): 6.3 min on 16 vCPUs (Intel Xeon).", "Together these used 31 vCPU-hours."]}}